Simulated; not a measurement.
{"formula": "Al4B6O15", "space_group": "R3", "property": "point defect", "of": {"defect": "Ni on Al's site", "site": ["Al", "3a", 0, 0, 0]}, "method": {"name": "r²SCAN supercell at one k-point, searched from several starting structures in PBEsol, relaxed in VASP, given its energies by single points in our DFT code, corrected for its size, and set against HSE06's band edges", "program": "VASP 6.6.1 for the supercells' structures, with our DFT code for their energies, our DFT code for the band edges and the permittivity, and pydefect 0.10.1 for the correction", "known_error": "Twenty-nine levels of Ti to Cu, nearly all in tetrahedral semiconductors, were 0.2 eV from measured ones on average, but both in gaps of over 3.5 eV were 0.8 too high; formation energies were 0.5 eV off for Schottky and Frenkel pairs, nearly all in halides, and a like calculation of neutral oxygen vacancies was 0.8 eV off. All those tests but the oxygen vacancies' had VASP's energies for the supercells, and not our DFT code's. The cells weren't relaxed again in our DFT code, which would usually change the energies only slightly. A capture's relaxation and emission peak are more sensitive to that."}, "notes": ["Where Ni has a partly filled d or f shell, its levels are less sure, since r²SCAN misplaces such a shell.", "The remaining notes are on the crystal's structure and ground state.", "The gap in r²SCAN is typically 20 to 30% too narrow, by our tests."], "caution": "Some of these results are doubtful; see the notes after them.", "structure": {"cell": {"a": 11.44, "c": 6.48}, "sites": [["Al", "3a", 0, 0, 0], ["Al", "9b", 0.0243, 0.7675, 0.0578], ["B", "9b", 0.185, 0.0422, 0.3136], ["B", "9b", 0.1968, 0.1356, 0.6579], ["O", "9b", 0.0578, 0.155, 0.1805], ["O", "9b", 0.0702, 0.6844, 0.2594], ["O", "9b", 0.1549, 0.1176, 0.8594], ["O", "9b", 0.1622, 0.0274, 0.5254], ["O", "9b", 0.1748, 0.7979, 0.8999]], "relaxed_in": "r²SCAN", "starting_structure": "a calculated one from the Materials Project"}, "values": {"host_band_gap_eV": 7.76, "stable_charges": [1, 0, -1, -2], "transition_levels": [{"charges": "+1/0", "above_valence_band_eV": 1.54, "below_conduction_band_eV": 6.22}, {"charges": "0/-1", "above_valence_band_eV": 2.57, "below_conduction_band_eV": 5.19}, {"charges": "-1/-2", "above_valence_band_eV": 7.3, "below_conduction_band_eV": 0.47}], "formation_energy_with_fermi_level_at_valence_band_top_eV": {"+1": -0.65, "0": 0.88, "-1": 3.45, "-2": 10.75, "-3": 18.67}, "formation_energy_with_fermi_level_in_mid_gap_eV": -0.43, "growth_for_these_energies": {"favours_the_defect": "most", "chemical_potentials_from_elements_at_0_K_eV": {"Ni": -1.35, "Al": -6.81}, "in_equilibrium_with": ["O₂ gas at 1000 K and 1 bar", "solid B₂O₃ from the Materials Project", "solid Ni₃O₂(BO₃) from the Materials Project"]}, "unpaired_electrons": {"+1": 0, "0": 1, "-1": 2, "-2": 1}, "capture_of_a_carrier": {"charge_before": 0, "captures": "electron", "zero_phonon_line_eV": 5.2, "relaxation_energy_eV": 1.16, "mean_phonon_energy_meV": 106, "huang_rhys_factor": 10.9, "classical_barrier_to_nonradiative_capture_eV": 3.49, "emission_peak_if_radiative_eV": 4.03, "emission_width_at_300_K_eV": 0.84}}, "ground_state": {"method": "r²SCAN", "program": "our DFT code", "energy_above_hull_meV_per_atom": 0, "magnetic_order": "none"}, "notes_on_the_results": {"notes": ["Charges from +1 to −3 were calculated, in a supercell of 100 atoms whose images lie 10.9 Å apart. There, at one mean-value k-point, away from Γ, VASP relaxed 24 defect structures with PBEsol, and then, with r²SCAN, the best at each charge that the defect held. A relaxation stops, often at its first step in the second functional, once it is predicted to gain under 4 meV more in the first or 8 meV in the second, and that gain is counted. One that runs out of steps may have up to 50 meV left. The size correction (after Kumagai and Oba) uses a static permittivity of 5.2 to 6.0 by axis. Of two sites it is on the one that is lowest at a charge of −1, by 0.09 eV in PBEsol. Its other charges were started only there, and on another site its levels may differ.", "Aligned by the mean electrostatic potential, HSE06's valence-band top lies 0.90 eV below r²SCAN's, and its conduction-band bottom 0.27 eV above r²SCAN's, whose gap is 6.59 eV with the supercell's settings. Unless it is said below, a deep level stays put while those edges move, so its depth changes by that edge's shift.", "The formation energies and levels are from single points in our DFT code with r²SCAN, at the same k-point, on the structures that VASP relaxed: the perfect cell's and the defect's at charges of +1, 0, −1, −2 and −3. The elements' energies are our DFT code's too, as the chemical potentials are. The structures, the spins, the orbitals that decide which states count and the relaxation that follows a capture are VASP's. So are r²SCAN's own gap and band edges above, and the energy by which the perfect crystal traps a carrier, which therefore compares only roughly with the energies here.", "At a charge of −1, with two unpaired electrons and 85% of the atoms' spin on one Ni, it has 6 O at 1.97 to 2.10 Å, where Al had 6 O at 1.84 to 1.94 Å. At a charge of −2, with one unpaired electron and 90% of the atoms' spin on one Ni, it has 5 O at 1.99 to 2.15 Å, where Al had 6 O at 1.84 to 1.94 Å (of which 1 O is now 2.59 Å away), and one O atom has moved 0.7 Å away from the defect's site. At a charge of 0, with one unpaired electron and 77% of the atoms' spin on one Ni, it has 6 O at 1.86 to 2.09 Å, where Al had 6 O at 1.84 to 1.94 Å. At a charge of +1, it has 6 O at 1.85 to 1.91 Å, where Al had 6 O at 1.84 to 1.94 Å.", "At a charge of −3 it or the atoms near it can rearrange, but the best such structure that was found misses being stable by 0.16 eV where it comes nearest: it has 3 O at 1.98 to 2.04 Å and 3 B at 2.06 to 2.16 Å, where Al had 6 O at 1.84 to 1.94 Å (of which 3 O are now 2.68 to 2.73 Å away), and lies 1.2 Å off the site.", "At a charge of 0 the defect can capture an electron from the conduction-band bottom, which frees 5.20 eV. The atoms then move, by 1.6 amu^½ Å in mass-weighted distance, and give 1.16 eV to phonons, so the emission peaks at 4.03 eV. Of that relaxation, 0.40 eV is the correction for the cell's size, mostly for the ions' polarisation beyond it. The motion and its forces are only those within the cell. By the forces that set off that motion, the phonons' mean energy is 106 meV, and so the Huang–Rhys factor is 11. That makes the band 0.83 eV wide at half its height in the cold, and 0.84 eV at 300 K. The two states' parabolas cross 3.5 eV up, which is the classical barrier to capture without light. Any error in HSE06's gap passes into these energies. Stiff modes rule the phonons' mean energy, so the Huang–Rhys factor is a lower bound. This isn't the light of a transition within Ni's own d or f shells, which wasn't calculated. The electron is taken from its band's edge, though by this method it first traps itself in this crystal, by 1.02 eV, which would lower the zero-phonon line by as much. In our tests in GaN, this method's emission peaks were 0.15 to 0.9 eV too low.", "O₂ is taken as no richer than at 1000 K and 1 bar, and all else is at 0 K. With the Fermi level less than 0.65 eV above the valence-band top, or less than 4.31 eV below the conduction-band bottom, its energy is below zero, so it would form until it had pushed the Fermi level back.", "The size correction reaches 3.2 eV, so the energy at a charge of −3 is less sure. By this method, the last electron at a charge of −2 is bound hardly more deeply, if at all, than one that traps itself in the perfect crystal, which gains 1.02 eV with its self-interaction avoided. So it may belong or pass to the host, and that charge may not be stable. Only the nearest neighbours are listed, so longer bonds may be left out. HSE06 often makes so wide a gap too narrow, by a few tenths of an eV or, in the widest, by over 2 eV, so levels may lie further from one edge or both than is given, and one just inside the true gap may be missed. The edges' error also passes into the formation energies of charged states, and of those with a shallow or localised carrier."]}, "run_times": {"this_property": ["Our DFT code, r²SCAN single point, 7 runs: from 15 s (25 atoms, 54 k-points) to 3.0 min (100 atoms, 1 k-point, spin-polarised, charged cell) on 4 vCPUs, summing to 10 min.", "Our DFT code, HSE06 single point (25 atoms, 3×3×3 k-mesh): 25 s on 16 vCPUs (AMD EPYC).", "Our DFT code, r²SCAN single point with band energies (25 atoms, 80 k-points, bands at 4 k-points): 16 s on 4 vCPUs (AMD EPYC).", "Our DFT code, r²SCAN DFPT Γ-point phonons, permittivity and Born charges with their ground state (25 atoms, 54 k-points, further k-points of its own for the field's response): 46 s on 16 vCPUs (AMD EPYC).", "pydefect, finite-size charge corrections, 27 runs: 2 to 3 s each on 4 vCPUs, summing to 60 s.", "Its runs, timed or not, include those on the perfect crystal, and any on an element, but not those behind its hull of competing phases."]}}